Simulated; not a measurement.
{"formula": "CO2", "space_group": "R-3c", "property": "Bader charges", "method": {"name": "r²SCAN+rVV10, with Bader's analysis of the density", "program": "our DFT code", "known_error": "In our tests on over 100 crystals, our DFT code's and VASP's mean charges of an element differed by 0.01 e in the median, and by about 0.3 e at most, in perchlorates, where our DFT code's match a calculation with all the electrons."}, "notes": ["A Bader charge is not an oxidation state: in a salt it's usually smaller, and in an alloy it also counts how the atoms share the space.", "Our own script averages the atoms' charges, and gives any maximum of the density on a bond between two like atoms of a non-metal or metalloid to those atoms.", "The remaining notes are on the crystal's structure and ground state.", "In a crystal of molecules, the gap in r²SCAN+rVV10 was typically 35 to 45% narrower than by G₀W₀ in our tests."], "caution": "The crystal's structure or ground state is in some doubt; see the notes after the results.", "structure": {"cell": {"a": 9.672, "c": 11.963}, "sites": [["C", "6b", 0, 0, 0], ["C", "18e", 0.253, 0, 0.25], ["O", "12c", 0, 0, 0.097], ["O", "36f", 0.0168, 0.4775, 0.8785]], "relaxed_in": "r²SCAN+rVV10", "starting_structure": "a calculated one from the Materials Project"}, "values": {"mean_charges_e": {"C": 2.39, "O": -1.19}, "mean_basin_volumes_Å3": {"C": 4.4, "O": 18.0}}, "ground_state": {"method": "r²SCAN+rVV10", "program": "our DFT code", "energy_above_hull_meV_per_atom": 10, "magnetic_order": "none"}, "notes_on_the_results": {"notes": ["The remaining notes are on the crystal's structure and ground state.", "The crystal lies 10 meV per atom above another structure of this formula, a measured one (COD 9007643) in space group Pa-3."]}, "run_times": {"this_property": ["Our DFT code, r²SCAN+rVV10 single point with Bader charges (24 atoms, 128 k-points): 16 s on 16 vCPUs (Intel Xeon)."]}}